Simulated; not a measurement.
{"material": "amorphous SiO₂/largely crystalline HfO₂ with an oxide layer of 75% Rb and 25% Mg", "family": "dipole layers between amorphous silica and largely crystalline hafnia", "design": {"dopant": "Rb", "codopant": "Mg", "share": 25}, "added_cations_1e14_per_cm2": {"Mg": 1.81, "Rb": 5.44}, "method": "Learned potentials made this structure. NEP89 quenched the two films, and PET-MAD relaxed them, and then, with every mass set to 25 u, melted the middle of the stack at 5000 K, held it at 3200 K for 4.5 ps, cooled it to 1400 K in 9 ps and then to 100 K, and relaxed it. r²SCAN at 500 eV (PAW, Γ point, dipole correction) then relaxed it for up to 12 steps, towards 0.12 eV/Å. Atoms tagged 0 stayed where the potentials put them, and those tagged 2 moved as one body. The undoped stacks' and crystalline oxides' values were calculated beforehand in the DFT code, with the same PAW files. A threshold shift is the vacuum step of a blank, which is the same stack with a layer of HfO₂, less this stack's.", "check_against_measurements": "This method missed its check: for six elements, differences between mean shifts were 0.32 V off, where 0.25 was allowed and predicting no change gives 0.44. That supports a large change's direction, and not its size. The other quantities are unchecked. No measured shift was compared for Rb.", "limits": "There is no silicon channel, gate metal or fixed charge, and the layer was put at the interface by hand. The potentials have no explicit long-range electrostatics. PET-MAD's energies favour large dipoles more than r²SCAN's do, so it probably exaggerates differences between layers. The slab's free faces can set its gap. The melt's height is fixed by an assumed volume for each oxide, which the added thickness mostly repeats.", "note": "This is one small glass. Its step scatters from glass to glass by 0.6 to 1.2 V, depending on the layer, so only the mean of many is a prediction. A state's shares are as the DFT code divides it among the atoms, and another division would give other shares.", "zero_of_the_shifts": "The blank only adds HfO₂ to HfO₂, which should shift nothing, yet its vacuum step lies 0.26 ± 0.05 V from that of the stack with no layer, for an unknown cause. So the zero of these shifts is unsure by about that much, and those from the blank were mostly more negative than the measured ones.", "threshold_shift_of_all_cells_V": {"mean": -1.719, "standard_error": 0.12, "cells": 122, "mean_from_the_stack_with_no_layer": -1.463}, "r2SCAN": {"vacuum_step_hafnia_less_silica_eV": 0.793, "slab_gap_eV": 3.415, "highest_filled_state_shares": {"O": 0.95, "Si": 0.0, "Hf": 0.04, "Rb": 0.0, "Mg": 0.0}, "lowest_empty_state_shares": {"O": 0.64, "Si": 0.21, "Hf": 0.01, "Rb": 0.11, "Mg": 0.03}, "threshold_shift_V": -1.709, "largest_force_left_eV_per_angstrom": 0.099, "dopants": {"Mg": {"effective_coordination_number": 3.45, "oxygen_bond_angstrom": 1.948, "share_of_its_oxygens_on_Si": 0.57, "share_of_its_oxygens_on_Hf": 0.43}, "Rb": {"effective_coordination_number": 5.69, "oxygen_bond_angstrom": 2.909, "share_of_its_oxygens_on_Si": 0.54, "share_of_its_oxygens_on_Hf": 0.6}}, "Si_O_Si_bridges": 43, "oxygens_on_one_Si": 10, "O_O_bonds": 0}, "structure_from_the_learned_potentials": {"cell_angstrom": [10.5, 10.5, 30.0], "elements": "O O O O O O O O O O Si O O Si O Si O Si Si Si O O Si O Si Si O O O O O O O O O Si Si Si Si O O O O Si Si Si Si O O O O O O Si O Si Si Si O Si Si O O O Si O O O O O O O O O Hf O O Hf O O O O Hf Hf O Hf Hf O O O O O O O Hf Hf Hf O O O Hf O O O O Hf O O O O O Hf Hf O O O O Hf O O O Hf Hf O O Hf Hf O O O Hf O Hf O O Hf Hf O Hf O Hf O O O Rb Rb Rb Rb Mg O Rb Rb O O O Mg O", "tags": "1111110101100110011011001100011111101000000011001010110101000101010000002122121222221111211211111221122111122212122222112121221122222111112122111111111111111", "positions_angstrom": [[4.755, 3.278, 12.016], [5.084, 8.212, 13.845], [8.592, 9.866, 10.699], [0.741, 10.212, 11.046], [10.45, 4.598, 10.846], [8.275, 1.333, 12.37], [4.453, 9.65, 7.176], [8.846, 7.98, 13.696], [8.537, 1.467, 6.727], [8.929, 6.483, 11.565], [3.834, 4.552, 11.762], [7.376, 3.233, 5.414], [0.946, 4.693, 7.416], [6.012, 9.575, 14.131], [6.019, 0.306, 11.111], [6.876, 3.673, 9.337], [5.668, 2.308, 6.939], [7.563, 10.493, 11.775], [1.039, 3.406, 10.86], [7.638, 4.477, 6.455], [7.66, 4.549, 10.447], [6.995, 2.109, 9.732], [7.037, 1.801, 6.199], [3.736, 7.984, 9.235], [10.329, 2.977, 15.577], [10.041, 10.152, 9.985], [4.227, 7.091, 6.828], [0.634, 2.072, 7.007], [2.06, 8.692, 7.309], [2.639, 0.902, 12.458], [2.268, 4.055, 11.717], [3.874, 5.528, 10.413], [1.763, 8.993, 13.29], [0.175, 2.308, 11.671], [8.883, 5.415, 14.152], [10.15, 5.696, 7.44], [8.394, 6.552, 13.139], [1.544, 3.213, 7.745], [5.978, 0.838, 9.586], [6.539, 0.26, 5.822], [0.088, 8.867, 9.141], [5.784, 6.479, 8.804], [7.687, 3.846, 7.953], [4.573, 2.698, 8.065], [5.319, 6.988, 12.814], [4.685, 6.848, 9.935], [0.469, 8.68, 7.559], [9.09, 5.178, 6.314], [5.28, 7.526, 11.271], [5.279, 3.87, 8.98], [0.121, 0.427, 13.408], [10.352, 9.984, 6.784], [0.731, 4.294, 15.324], [1.44, 10.371, 12.559], [9.738, 0.863, 8.914], [9.8, 1.698, 12.899], [5.798, 6.813, 7.197], [9.093, 5.342, 10.433], [4.536, 1.378, 9.021], [9.944, 0.983, 7.314], [3.575, 8.362, 7.646], [6.762, 6.316, 13.07], [6.461, 5.6, 6.368], [5.238, 0.48, 14.041], [6.073, 9.755, 7.039], [7.077, 9.489, 12.885], [9.519, 5.755, 8.933], [6.605, 8.215, 6.887], [3.15, 3.108, 7.404], [6.627, 10.364, 8.454], [1.504, 2.949, 9.333], [10.481, 7.232, 7.042], [4.576, 1.33, 22.769], [4.46, 9.938, 18.443], [1.074, 8.051, 24.158], [1.071, 9.305, 22.575], [5.293, 7.634, 19.604], [6.322, 5.467, 23.058], [8.244, 6.96, 16.701], [1.076, 6.58, 22.77], [6.322, 4.092, 24.528], [8.07, 9.307, 22.575], [9.823, 5.468, 23.058], [4.575, 2.8, 24.16], [0.142, 7.275, 15.512], [6.583, 3.9, 20.18], [8.778, 8.55, 15.579], [9.964, 10.444, 20.92], [8.073, 6.582, 22.768], [0.068, 5.434, 17.938], [5.367, 7.129, 17.111], [1.076, 4.054, 22.578], [6.188, 5.637, 20.989], [1.33, 10.164, 18.586], [3.783, 8.101, 17.832], [1.25, 9.399, 20.418], [4.529, 9.506, 20.384], [2.825, 1.652, 24.586], [2.823, 4.093, 24.536], [0.63, 1.732, 16.14], [9.417, 3.814, 18.849], [9.818, 1.653, 24.585], [2.825, 6.903, 24.586], [7.936, 2.624, 19.592], [7.939, 8.119, 19.466], [6.956, 6.908, 18.316], [0.141, 2.329, 18.741], [6.323, 9.343, 24.534], [8.074, 1.335, 22.76], [4.573, 6.582, 22.767], [6.326, 10.485, 20.81], [9.821, 0.217, 23.059], [9.839, 5.632, 16.022], [6.322, 6.901, 24.585], [9.823, 6.903, 24.584], [4.579, 9.306, 22.573], [4.57, 4.055, 22.577], [2.823, 0.217, 23.058], [2.563, 5.467, 20.944], [8.608, 0.076, 18.406], [1.072, 1.33, 22.775], [8.181, 9.866, 20.222], [4.575, 8.051, 24.158], [0.212, 7.772, 19.994], [2.824, 9.344, 24.527], [8.073, 2.801, 24.154], [4.245, 5.927, 20.073], [2.941, 6.229, 18.45], [8.073, 4.059, 22.572], [6.328, 1.65, 24.583], [8.072, 8.052, 24.159], [9.822, 4.095, 24.53], [6.326, 0.215, 23.058], [4.816, 4.09, 19.367], [6.937, 9.448, 15.461], [1.044, 6.109, 19.608], [10.402, 0.607, 17.719], [7.495, 5.013, 18.73], [1.073, 2.803, 24.162], [2.909, 0.115, 20.96], [2.824, 5.465, 23.063], [9.818, 9.344, 24.53], [10.167, 4.87, 20.416], [9.134, 3.534, 16.601], [1.338, 7.209, 11.334], [2.288, 2.701, 20.382], [3.072, 5.683, 15.607], [6.435, 1.178, 17.39], [4.451, 1.339, 12.44], [2.924, 8.18, 20.075], [3.186, 0.812, 15.921], [6.887, 3.519, 13.93], [4.196, 5.75, 12.918], [9.53, 2.64, 14.166], [10.179, 9.79, 16.086], [1.272, 8.777, 15.162], [2.807, 8.572, 16.267]]}, "structure_after_r2SCAN": {"cell_angstrom": [10.5, 10.5, 30.0], "elements": "O O O O O O O O O O Si O O Si O Si O Si Si Si O O Si O Si Si O O O O O O O O O Si Si Si Si O O O O Si Si Si Si O O O O O O Si O Si Si Si O Si Si O O O Si O O O O O O O O O Hf O O Hf O O O O Hf Hf O Hf Hf O O O O O O O Hf Hf Hf O O O Hf O O O O Hf O O O O O Hf Hf O O O O Hf O O O Hf Hf O O Hf Hf O O O Hf O Hf O O Hf Hf O Hf O Hf O O O Rb Rb Rb Rb Mg O Rb Rb O O O Mg O", "tags": "1111110101100110011011001100011111101000000011001010110101000101010000002122121222221111211211111221122111122212122222112121221122222111112122111111111111111", "positions_angstrom": [[4.753, 3.299, 12.073], [5.168, 8.206, 13.856], [8.647, 9.876, 10.72], [0.837, 10.218, 10.992], [10.458, 4.601, 10.84], [8.237, 1.394, 12.308], [4.453, 9.65, 7.176], [8.776, 7.932, 13.738], [8.537, 1.467, 6.727], [8.928, 6.476, 11.577], [3.838, 4.569, 11.779], [7.376, 3.233, 5.414], [0.946, 4.693, 7.416], [6.098, 9.568, 14.156], [6.039, 0.282, 11.092], [6.876, 3.673, 9.337], [5.668, 2.308, 6.939], [7.581, 10.51, 11.758], [1.045, 3.408, 10.86], [7.638, 4.477, 6.455], [7.672, 4.542, 10.436], [6.994, 2.107, 9.711], [7.037, 1.801, 6.199], [3.736, 7.984, 9.235], [10.479, 2.916, 15.452], [10.085, 10.161, 9.993], [4.227, 7.091, 6.828], [0.634, 2.072, 7.007], [2.06, 8.692, 7.309], [2.598, 1.006, 12.472], [2.273, 4.067, 11.703], [3.892, 5.526, 10.414], [1.854, 9.05, 13.273], [0.16, 2.291, 11.606], [8.894, 5.351, 14.134], [10.15, 5.696, 7.44], [8.38, 6.505, 13.158], [1.544, 3.213, 7.745], [5.978, 0.838, 9.586], [6.539, 0.26, 5.822], [0.088, 8.867, 9.141], [5.784, 6.479, 8.804], [7.687, 3.846, 7.953], [4.573, 2.698, 8.065], [5.341, 6.983, 12.82], [4.69, 6.857, 9.945], [0.469, 8.68, 7.559], [9.09, 5.178, 6.314], [5.3, 7.53, 11.273], [5.279, 3.87, 8.98], [0.034, 0.359, 13.282], [10.352, 9.984, 6.784], [0.845, 4.241, 15.144], [1.453, 10.408, 12.546], [9.738, 0.863, 8.914], [9.777, 1.686, 12.831], [5.798, 6.813, 7.197], [9.099, 5.348, 10.442], [4.536, 1.378, 9.021], [9.944, 0.983, 7.314], [3.575, 8.362, 7.646], [6.753, 6.237, 13.04], [6.461, 5.6, 6.368], [5.277, 0.455, 14.087], [6.073, 9.755, 7.039], [7.129, 9.52, 12.884], [9.519, 5.755, 8.933], [6.605, 8.215, 6.887], [3.15, 3.108, 7.404], [6.627, 10.364, 8.454], [1.504, 2.949, 9.333], [10.481, 7.232, 7.042], [4.767, 1.15, 22.6], [4.746, 9.588, 18.289], [1.265, 7.871, 23.99], [1.262, 9.125, 22.407], [5.393, 7.278, 19.568], [6.514, 5.286, 22.89], [8.479, 6.898, 16.772], [1.267, 6.399, 22.602], [6.513, 3.912, 24.36], [8.261, 9.127, 22.407], [10.015, 5.288, 22.89], [4.767, 2.619, 23.992], [0.221, 7.198, 15.317], [7.059, 3.594, 20.241], [8.896, 8.506, 15.626], [10.139, 10.322, 20.75], [8.264, 6.402, 22.6], [0.401, 5.37, 17.793], [5.666, 6.738, 17.069], [1.268, 3.874, 22.41], [6.489, 5.407, 20.813], [1.462, 10.113, 18.416], [4.042, 7.73, 17.734], [1.384, 9.268, 20.221], [4.705, 9.198, 20.24], [3.017, 1.472, 24.418], [3.014, 3.913, 24.368], [0.778, 1.639, 15.936], [9.774, 3.734, 18.729], [10.01, 1.473, 24.417], [3.017, 6.723, 24.418], [8.406, 2.408, 19.516], [8.033, 8.003, 19.445], [7.18, 6.644, 18.378], [0.503, 2.265, 18.525], [6.514, 9.163, 24.365], [8.265, 1.155, 22.591], [4.765, 6.402, 22.598], [6.453, 10.325, 20.636], [10.012, 0.037, 22.891], [9.988, 5.579, 15.959], [6.514, 6.72, 24.417], [10.015, 6.723, 24.416], [4.771, 9.126, 22.405], [4.762, 3.874, 22.409], [3.014, 0.037, 22.89], [2.834, 5.265, 20.798], [8.752, -0.101, 18.219], [1.264, 1.15, 22.607], [8.336, 9.768, 20.088], [4.766, 7.871, 23.99], [0.355, 7.641, 19.833], [3.015, 9.164, 24.359], [8.265, 2.621, 23.986], [4.558, 5.411, 19.927], [3.292, 5.804, 18.334], [8.265, 3.879, 22.404], [6.519, 1.47, 24.414], [8.264, 7.871, 23.991], [10.013, 3.914, 24.361], [6.517, 0.034, 22.889], [5.274, 3.57, 19.377], [7.048, 9.429, 15.464], [1.367, 6.051, 19.48], [10.532, 0.553, 17.573], [7.853, 4.773, 18.723], [1.265, 2.623, 23.994], [3.118, -0.148, 20.783], [3.016, 5.285, 22.894], [10.01, 9.164, 24.362], [10.498, 4.79, 20.284], [9.34, 3.461, 16.539], [1.32, 7.157, 11.522], [2.498, 2.473, 20.301], [3.256, 5.292, 15.603], [6.521, 1.131, 17.478], [4.427, 1.363, 12.55], [2.971, 7.995, 19.68], [3.327, 0.536, 16.269], [6.906, 3.487, 14.107], [4.17, 5.788, 12.911], [9.566, 2.619, 14.102], [10.389, 9.69, 15.99], [1.45, 8.636, 15.137], [2.968, 8.194, 16.218]]}, "run_times": ["melt and quench of 2 cells with the learned potential PET-MAD, 64 runs (157 atoms): 2,213 to 6,063 s each on 4 vCPUs (AMD EPYC, Intel Xeon).", "r²SCAN relaxation, 122 runs (157 atoms): 121 to 1,077 s each on 16 vCPUs (AMD EPYC, Intel Xeon).", "HSE06 single point, 4 runs (157 atoms): 434 to 821 s each on 16 vCPUs (AMD EPYC, Intel Xeon)."]}